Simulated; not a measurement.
{"property": "how strain changes a point defect's energies", "host": "fcc Ag", "formula": "Ag", "defect": "Rh on a site of Ag", "symbol": "Rh_Ag", "method": "Plane-wave PAW DFT, in a supercell of 108 sites with 6×6×6 k-points, Methfessel–Paxton smearing of 0.2 eV and the defect's own symmetry, at 0 K and without vibrations, dispersion or spin–orbit coupling. It started on that site and was rattled and relaxed, and no other site was searched. PBEsol relaxed the atoms to 0.005 eV/Å without strain, and to 0.01 at each strain of the series. r²SCAN and RPBE each moved the atoms again, without strain. Each method has its own lattice and elastic constants, and its cutoff's middle is 390 eV in PBEsol, 450 eV in r²SCAN and 390 eV in RPBE. Each relaxed cell was searched for lower electronic states of that symmetry. A strained one starts from the unstrained structure and magnetic order, so another form may come lower under strain. Dipoles come from the stress less the perfect supercell's, averaged over the defect's own symmetry.", "known_error": "On about 4×4×4 k-points the main method (PBEsol, or RPBE in Fe, Co and Ni) missed 63 measured volumes of solutes and vacancies in elemental metals by just over 25% of their mean size on average, with every clear sign right, which narrowly fails a mark that was set beforehand. It was worst in iron and for both vacancies that were checked, whose contractions came out about twice the measured ones. No compound was checked. The series' departures from straight lines depend on the k-mesh, and are unsure.", "definitions": "Strain and stress are positive in tension. The conventional cell's a lies along x and its b in the plane of x and y, and tensors are listed as xx, yy, zz, yz, xz and xy. The elastic dipole is minus the formation energy's slope in the strain, with the atoms' chemical potentials fixed. The relaxation volume is that energy's slope in the pressure, where 1 Å³ is 6.24 meV/GPa. It's the crystal's change of volume at a fixed number of sites. An atom's listed neighbours are only its nearest, and may leave out bonds that are over about a tenth longer. Under biaxial strain the crystal is a film on the named plane with a free face, and under uniaxial stress a bar along the named direction with free sides, both by linear elasticity.", "notes": ["In this host even 6×6×6 k-points leave a solute's relaxation volume somewhat uncertain. "], "host_crystal": {"space_group": "Fm-3m", "a_b_c_Å": {"PBEsol": [4.054, 4.054, 4.054], "r²SCAN": [4.105, 4.105, 4.105], "RPBE": [4.211, 4.211, 4.211]}, "volume_per_atom_Å3": {"PBEsol": 16.65, "r²SCAN": 17.29, "RPBE": 18.67}, "bulk_modulus_GPa": {"PBEsol": 119, "r²SCAN": 103, "RPBE": 74}, "elastic_constants_in_PBEsol_GPa": {"C11": 144, "C12": 106, "C44": 53}}, "structure_in_PBEsol": {"point_group_within_0.04_Å": "m-3m", "in_words": "One Rh has 12 Ag at 2.83 Å, and lies on a site of Ag, which in the perfect crystal has 12 neighbours at a mean 2.87 Å.", "nearest_atoms_Å": ["Rh 0.00 0.00 0.00", "Ag 0.00 -2.00 2.00", "Ag -2.00 2.00 0.00", "Ag -2.00 0.00 2.00", "Ag 0.00 2.00 2.00", "Ag 2.00 -2.00 0.00", "Ag -2.00 0.00 -2.00", "Ag 0.00 2.00 -2.00", "Ag 2.00 2.00 0.00", "Ag 2.00 0.00 -2.00", "Ag -2.00 -2.00 0.00", "Ag 2.00 0.00 2.00", "Ag 0.00 -2.00 -2.00"]}, "Bader_charges_and_volumes_in_PBEsol": "Rh -0.18 e and 17.0 Å³", "elastic_dipole_eV": {"PBEsol": [-2.8, -2.8, -2.8, 0.0, 0.0, 0.0], "r²SCAN": [-3.0, -3.0, -3.0, 0.0, 0.0, 0.0], "RPBE": [-2.8, -2.8, -2.8, 0.0, 0.0, 0.0]}, "relaxation_volume_Å3": {"PBEsol": -3.8, "r²SCAN": -4.7, "RPBE": -6.1}, "slopes_of_the_formation_energy": {"meV_per_%_of_biaxial_strain": {"(1 1 1)": {"PBEsol": 32, "r²SCAN": 33, "RPBE": 32}}, "meV_per_%_of_strain_under_uniaxial_stress": {"[1 0 0]": {"PBEsol": 4, "r²SCAN": 4, "RPBE": 5}}}, "agreement_of_the_methods": "Each of the defect's volumes and slopes has 3 methods. Of the 2 that aren't close to zero, they agree on every sign, and their range is a median 21% of the largest size.", "series_in_PBEsol": {"hydrostatic_pressure": {"volume_change_%": [-1.5, 0.0, 1.5], "pressure_GPa": [1.87, 0.0, -1.7], "defect": {"change_in_formation_energy_meV": [-42, 0, 42], "mean_distance_from_Rh_to_its_12_nearest_Ag_Å": [2.822, 2.835, 2.848]}}, "biaxial_strain_on_(1 1 1)": {"strain_%": [-2.0, -1.0, 0.0, 1.0, 2.0], "stress_GPa": [-4.72, -2.18, 0.0, 1.84, 3.35], "volume_change_per_unit_strain": 1.12, "defect": {"change_in_formation_energy_meV": [-29, -20, 0, 44, 101], "mean_distance_from_Rh_to_its_12_nearest_Ag_Å": [2.816, 2.825, 2.835, 2.845, 2.854]}}, "uniaxial_stress_along_[1 0 0]": {"strain_%": [-1.0, 0.0, 1.0], "stress_GPa": [-0.51, 0.0, 0.56], "volume_change_per_unit_strain": 0.15, "defect": {"change_in_formation_energy_meV": [-2, 0, 6], "mean_distance_from_Rh_to_its_12_nearest_Ag_Å": [2.834, 2.835, 2.837]}}}, "run_times": ["PBEsol relaxation, in the DFT code (108 atoms): 104 s on 16 vCPUs (Intel Xeon 6975P-C).", "PBEsol relaxation and search for lower states of the perfect supercell, in the DFT code (108 atoms): 148 s on 16 vCPUs (AMD EPYC).", "PBEsol relaxation and search for lower states, in the DFT code (108 atoms): 333 s on 16 vCPUs (Intel Xeon 6975P-C).", "PBEsol relaxations and searches for lower states under strain of the perfect supercell, in the DFT code, 2 runs (108 atoms): 435 to 941 s each on 16 vCPUs (AMD EPYC).", "PBEsol relaxations and searches for lower states under strain, in the DFT code, 2 runs (108 atoms): 697 to 1,963 s each on 16 vCPUs (Intel Xeon).", "PBEsol relaxations and searches for lower states under strain of the perfect supercell, in the DFT code, in which at least one calculation stopped for want of memory (108 atoms): 2,046 s on 16 vCPUs (AMD EPYC).", "PBEsol relaxations and searches for lower states under strain of the perfect supercell, in the DFT code (108 atoms): 1,536 s on 32 vCPUs (Intel Xeon).", "PBEsol relaxations and searches for lower states under strain, in the DFT code, in which at least one calculation stopped for want of memory (108 atoms): 736 s on 16 vCPUs (Intel Xeon 6975P-C).", "PBEsol relaxations and searches for lower states under strain, in the DFT code (108 atoms): 1,700 s on 32 vCPUs (AMD EPYC).", "r²SCAN relaxation and search for lower states of the perfect supercell, in the DFT code (108 atoms): 431 s on 16 vCPUs (AMD EPYC).", "r²SCAN relaxation and search for lower states, in the DFT code (108 atoms): 725 s on 16 vCPUs (Intel Xeon).", "RPBE relaxation and search for lower states of the perfect supercell, in the DFT code (108 atoms): 187 s on 16 vCPUs (AMD EPYC).", "RPBE relaxation and search for lower states, in the DFT code (108 atoms): 403 s on 16 vCPUs (Intel Xeon)."]}